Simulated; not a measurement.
{"formula": "ScHfInAl", "space_group": "P4mm", "property": "orbital make-up of the electronic states", "method": {"name": "r²SCAN, with Löwdin's projections of the states", "program": "our DFT code", "known_error": "In our tests on 61 crystals, our DFT code and VASP agreed within 0.05 eV on a centre and 1 point on a share nine times in ten, but another choice of orbitals often changes a share by 10 to 60% of itself, and typically moves a centre by 0.1 eV, or by 0.3 for an early metal's d and 0.7 for a metal's p."}, "notes": ["Our DFT code projects the states on free atoms' orbitals, made orthogonal by Löwdin's method, and our own script averages over energy, so counts and shares are approximate.", "A shell's centre is the mean energy of the middle 80% of its filled states, over all its element's atoms, and its marks are the means around their 10% and 90% points. Its count includes its share of the bonds, so a formally empty shell has one too.", "Energies are from the Fermi level, and states are counted down to −17 eV. A shell may have gaps between its marks, so its centre is a mean and needn't be a level. Weight in a distant band can pull a mark far out, and the centre too.", "Densities of states are of both spins, and are converged to about 5%, except beside narrow peaks and in dips. Those at the Fermi level are averaged over about 0.1 eV, so beside a steep edge they take in its tail.", "The rest of the states lies in shells that aren't named, such as most elements' outer s, or in no orbital, as between the atoms. Most metals' empty p shells aren't projected on, so their neighbours' counts and shares take in part of that weight.", "The d shell of Sc is wide enough to take in part of the neighbours' states, so its weight in the filled states and at the Fermi level can be too high.", "These states are calculated without spin–orbit coupling, which would split Hf 5d and In 5p.", "The remaining notes are on the crystal's structure and ground state.", "r²SCAN can give a metal moments that are too large, or that the real one lacks, and can choose the wrong order."], "caution": "The crystal's structure or ground state is in some doubt; see the notes after the results.", "structure": {"cell": {"a": 3.054, "c": 8.717}, "sites": [["Sc", "1a", 0, 0, 0], ["Hf", "1a", 0, 0, 0.4667], ["In", "1b", 0.5, 0.5, 0.7323], ["Al", "1b", 0.5, 0.5, 0.2376]], "relaxed_in": "r²SCAN", "starting_structure": "a calculated one from the Alexandria database"}, "values": {"filled_shells": {"Sc 3d": {"electrons_per_atom": 1.9, "centre_eV": -1.42, "lower_mark_eV": -4.3, "upper_mark_eV": -0.2}, "Hf 5d": {"electrons_per_atom": 3.1, "centre_eV": -1.89, "lower_mark_eV": -5.1, "upper_mark_eV": -0.3}, "In 5s": {"electrons_per_atom": 1.1, "centre_eV": -6.14, "lower_mark_eV": -8.7, "upper_mark_eV": -2.7}, "In 5p": {"electrons_per_atom": 2.4, "centre_eV": -2.94, "lower_mark_eV": -6.9, "upper_mark_eV": -0.8}, "Al 3p": {"electrons_per_atom": 2.3, "centre_eV": -2.7, "lower_mark_eV": -6.1, "upper_mark_eV": -0.8}}, "states_at_the_fermi_level_per_eV_per_atom": 0.67, "mean_states_per_eV_per_atom_in_ranges_from_the_fermi_level": {"−1.5 to 0 eV": 0.66, "−0.3 to 0 eV": 0.67, "0 to 0.3 eV": 0.59, "0 to 1.5 eV": 0.57}, "shares_at_the_fermi_level_percent": {"Sc 3d": 39, "Hf 5d": 37, "In 5p": 9, "Al 3p": 7, "the rest": 7}, "states_at_the_fermi_level_per_eV_per_atom_of_its_element": {"Sc 3d": 1.04, "Hf 5d": 0.98, "In 5s": 0.013, "In 5p": 0.25, "Al 3p": 0.2}}, "ground_state": {"method": "r²SCAN", "program": "our DFT code", "energy_above_hull_meV_per_atom": 96, "magnetic_order": "ferromagnetic", "kind_of_order_is_decided_in_this_method": false}, "notes_on_the_results": {"notes": ["Within 1.5 eV of the Fermi level the density of states, per eV and atom and averaged over about 0.1 eV, is highest (0.78) at −1.45 eV. Within 1.5 eV of the Fermi level it is lowest (0.36) at +0.60 eV.", "The remaining notes are on the crystal's structure and ground state.", "The magnetic order is undecided, since the lowest states are too close to rank with confidence."]}, "run_times": {"this_property": ["Our DFT code, r²SCAN single point with density of states (4 atoms, 576 k-points, 3,528-point k-mesh for the density of states, spin-polarised): 89 s on 4 vCPUs (Intel Xeon)."]}}